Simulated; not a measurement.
{"formula": "Gd3O4Br", "space_group": "Cmcm", "property": "effective masses", "method": {"name": "r²SCAN without spin–orbit coupling or phonons, as the bare bands' conductivity masses, averaged over each edge's carriers at 300 K", "program": "The DFT code and BoltzTraP2 26.3.1", "known_error": "We have no test on magnets or on bands as narrow as its holes', whose masses depend strongly on the functional, and whose real carriers often hop as small polarons."}, "notes": ["A carrier's mass is the harmonic mean over directions.", "The distance to the next band is the least at one k-point, among the states within 0.1 eV of the edge.", "Spin–orbit coupling on its heavy atoms can change the masses markedly.", "The moments are held in their order, which a real crystal may have lost at 300 K. Another order, even of nearly the same energy, can halve or double a heavy mass.", "The remaining notes are on the crystal's structure and ground state.", "The gap in r²SCAN is typically 20 to 30% too narrow, by our tests.", "r²SCAN can choose the wrong magnetic order, or give one to a crystal that really has none."], "values": {"electron_mass_mₑ": 0.76, "electron_masses_by_direction_mₑ": {"along a": 0.56, "along c": 0.85, "along b": 1.0}, "electron_density_of_states_mass_mₑ": 0.71, "effective_density_of_conduction_states_at_300_K_per_cm3": 1.5e+19, "conduction_bottom_at": "Γ", "distance_to_the_next_conduction_band_of_its_spin_eV": 0.2, "hole_mass_mₑ": 3.5, "hole_masses_by_direction_mₑ": {"along a": 2.5, "along b": 2.7, "along c": 11}, "hole_density_of_states_mass_mₑ": 3.5, "effective_density_of_valence_states_at_300_K_per_cm3": 1.6e+20, "valence_top_at": "Γ", "distance_to_the_next_valence_band_of_its_spin_eV": 0.02}, "structure": {"cell": {"a": 4.108, "b": 11.934, "c": 11.815}, "sites": [["Gd", "4c", 0, 0.3807, 0.25], ["Gd", "8f", 0, 0.3168, 0.6025], ["O", "4c", 0, 0.5652, 0.25], ["O", "4c", 0, 0.8053, 0.25], ["O", "8f", 0, 0.2692, 0.09], ["Br", "4a", 0, 0, 0]], "relaxed_in": "r²SCAN", "starting_structure": "a calculated one, made by putting other elements into a structure from the Materials Project or the Crystallography Open Database and relaxing it with the learned potential PET-OMat"}, "ground_state": {"method": "r²SCAN", "program": "dft", "energy_above_hull_meV_per_atom": 0, "magnetic_order": "antiferromagnetic"}, "run_times": {"this_property": ["r²SCAN single point with band energies, 5 runs (16 atoms, 180 k-points, spin-polarised): from 42 s (bands at 40 k-points) to 3.1 min (bands at 320 k-points) on 16 vCPUs (Intel Xeon), summing to 9.7 min.", "BoltzTraP2, band interpolation and Boltzmann transport (16 atoms, 26 bands, 346 irreducible k-points): 7 s on 4 vCPUs (AMD EPYC).", "Together these used 2.6 vCPU-hours."]}}